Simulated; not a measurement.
{"formula": "C9H6CrO3", "space_group": "P2_1/m", "property": "band gap", "method": {"name": "HSE06, without phonons or spin–orbit coupling, but for the values that name the coupling", "program": "dft", "known_error": "In our tests on crystals of molecules or rare-gas atoms, HSE06's gap was 2 to 4.6 eV narrower than our G₀W₀'s and 3.8 narrower than one measured band gap, though 0.3 above one edge of absorption."}, "notes": ["Coordinates of k are in the reciprocal axes of the conventional cell."], "values": {"band_gap_eV": 4.17, "gap_type": "indirect", "valence_top_at": "zone-boundary point k = (0, 0, 0.5)", "conduction_bottom_at": "zone-boundary point k = (0.5, 0, 0)", "least_direct_gap_eV": 4.24, "least_direct_gap_at": "zone-boundary point k = (0.5, 0, 0)", "band_gap_with_spin_orbit_eV": 4.17}, "structure": {"cell": {"a": 5.878, "b": 10.782, "c": 6.422, "beta": 99.8}, "sites": [["Cr", "2e", 0.1669, 0.25, 0.4828], ["H", "4f", 0.1074, 0.0187, 0.7316], ["H", "4f", 0.2559, 0.6345, 0.3968], ["H", "4f", 0.4698, 0.1351, 0.8642], ["C", "2e", 0.944, 0.25, 0.2491], ["C", "4f", 0.099, 0.6843, 0.3358], ["C", "4f", 0.1053, 0.1192, 0.7369], ["C", "4f", 0.3115, 0.1851, 0.8108], ["C", "4f", 0.3252, 0.1347, 0.3592], ["O", "2e", 0.7957, 0.25, 0.1048], ["O", "4f", 0.4275, 0.0631, 0.2759]], "relaxed_in": "r²SCAN+rVV10", "starting_structure": "a measured one from the Crystallography Open Database"}, "ground_state": {"method": "r²SCAN+rVV10", "program": "dft", "energy_above_hull_meV_per_atom": 354, "band_gap_eV": 3.33, "magnetic_order": "none"}, "notes_on_the_results": {"notes": ["Spin–orbit coupling doesn't change the gap in r²SCAN on this structure, and so is taken not to change HSE06's."]}, "run_times": {"this_property": ["HSE06 single point with band energies (38 atoms, 20 k-points, bands at 6 k-points): 16 s on 16 vCPUs (AMD EPYC).", "r²SCAN single point, 2 runs (38 atoms): 7 s (36 k-points) and 11 s (108 k-points) on 16 vCPUs (AMD EPYC).", "r²SCAN single point with band energies, 2 runs (38 atoms, 36 k-points): 8 s (bands at 38 k-points) and 16 s (bands at 87 k-points) on 16 vCPUs (AMD EPYC).", "r²SCAN+SOC single point with band energies (38 atoms, 36 k-points, with a search for the band edges over many further k-points): 17 s on 16 vCPUs (AMD EPYC).", "Together these used 20 vCPU-minutes.", "Of these, the runs added for a study of the band edges with spin–orbit coupling (methods run: r²SCAN, r²SCAN+SOC) used 16 vCPU-minutes.", "A calculation may also rest on runs that weren't added for it."]}}